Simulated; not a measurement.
{"formula": "Sr2AgAu3Ge4", "space_group": "P-4m2", "property": "optical response and colour of a metal", "method": {"name": "r²SCAN", "program": "dft", "known_error": "In our tests on 21 metals, its reflectance near 633 nm missed the measured one by 4 percentage points in the median, but by 19 to 28 in copper, TiN and AuAl₂, and in an earlier test by 38 in VN."}, "notes": ["The spectrum is that of independent particles, without local fields or spin–orbit coupling. The free electrons' damping isn't calculated, but taken as 0.1 eV. The transitions between bands are smeared by 0.1 eV, and their lifetimes, which would smooth peaks and dips, are left out.", "A reflectance is a flat surface's at normal incidence, and the colour is that of its mirror reflection in daylight. They and ε are means over polarisations. The film is free-standing and has that mean ε, and the sunlight is AM1.5G. The sphere is far smaller than the wavelength, and a value for a range is a mean over photon energy. The dip is the lowest clear local minimum from 390 to 750 nm, and its place is only rough.", "r²SCAN puts the filled d bands of Au too high, so any transitions from them begin too low, in a true metal by some tenths of an eV.", "The lowest plasmon is taken as the first energy at which ε₁ rises through zero with an ε₂ under 2, or under 5 if that zero is sharp. The strongest peak of energy loss can lie far higher. Over 8 eV ε₁ often grazes zero, so the plasmon can be many eV wide, and another zero could have counted. Its energy hasn't been tested against measurement."], "structure": {"cell": {"a": 4.476, "c": 10.741}, "sites": [["Sr", "2g", 0, 0.5, 0.2475], ["Ag", "1a", 0, 0, 0], ["Au", "1b", 0.5, 0.5, 0], ["Au", "2g", 0, 0.5, 0.6297], ["Ge", "1c", 0.5, 0.5, 0.5], ["Ge", "1d", 0, 0, 0.5], ["Ge", "2g", 0, 0.5, 0.8665]], "relaxed_in": "r²SCAN", "starting_structure": "a calculated one from the Alexandria database"}, "values": {"unscreened_plasma_energy_of_free_electrons_eV": 4.93, "least_unscreened_plasma_energy_over_polarisations_eV": 4.23, "polarisation_of_plasmon_and_onset": "across c", "lowest_plasmon_eV": 12.8, "interband_onset_eV": null, "reflectance_percent": {"450 nm": 36, "550 nm": 48, "633 nm": 61, "650 nm": 62}, "permittivity_at_633_nm": {"ε1": -6.9, "ε2": 9.8}, "dip_in_reflectance": {"wavelength_nm": 460, "reflectance_percent": 35}, "interband_ε2": {"0.5 eV": 71, "0.75 eV": 37, "1 eV": 31, "1.25 eV": 22, "1.5 eV": 15, "2 eV": 9.1, "3 eV": 10, "5 eV": 6.9}, "plasmonic_quality_−ε1/ε2_at_633_nm": 0.71, "colour_CIELAB": {"L*": 76, "a*": 6, "b*": 14, "C*": 15}, "sunlight_absorbed_by_an_opaque_piece_percent": 37, "daylight_through_a_10_nm_film_percent": 44, "width_of_hyperbolic_range_eV": 0.0, "absorption_of_a_small_sphere_in_water_um2_per_um3": {"400 to 700 nm": 25, "700 to 1350 nm": 5.7}, "mean_interband_ε2_from_800_to_2500_nm": 32}, "ground_state": {"method": "r²SCAN", "program": "dft", "energy_above_hull_meV_per_atom": 17, "magnetic_order": "none"}, "notes_on_the_results": {"notes": ["The free electrons' plasma energy is 4.93 eV (5.2 across c and 4.2 along c). The plasmon is given for light polarised across c, where the crystal conducts best. That polarisation's ε₁ first rises through zero at 2.62 eV, but with an ε₂ of 8.2 that is too damped to count as a plasmon. The lowest zero that is sharp, or has little loss, is the plasmon at 12.80 eV.", "Up to 8 eV, the mean ε₂ of the transitions between bands has a local peak of 11 at 3.2 eV. For light polarised across c, the ε₂ of the transitions between bands is already over 1 at 0.3 eV, the lowest energy that is looked at, so no onset is given. A clear window, in which it stays under 1 just above the plasmon, is looked for only where the plasmon lies under 5 eV.", "At 633 nm, depending on the polarisation, it reflects 62% across c and 58% along c, a contrast of 3 points by the unrounded values.", "Between 0.5 and 5 eV, a small sphere of it in water absorbs with its most prominent peak at 2.48 eV, where its cross-section for each volume is 31 μm² per μm³ and ε is −0.84 + 6.7i for the polarisation that absorbs most. By 5 eV that cross-section has risen further, to 67. The sphere's plasmon needs ε₁ near −3.5 and a small ε₂.", "From 4.13 eV to 4.93 eV, ε₁ is negative for one polarisation and positive for another, and that is the widest of several such stretches. But to count as hyperbolic it has to be larger in size than ε₂ in both, and no such range is 0.05 eV wide. Within that stretch it comes nearest at 4.28 eV, where ε is −1.0 + 6.2i across c and 0.73 + 7.1i along c."]}, "run_times": {"this_property": ["r²SCAN single point with independent-particle optics (10 atoms, 294 k-points, 147-point k-mesh for the optics, 150 bands, k·p interpolation between the k-points): 85 s on 4 vCPUs (AMD EPYC)."]}}